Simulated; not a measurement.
{"formula": "Tl2ScNpSe4", "space_group": "P2/m", "property": "altermagnetism and spin splitting", "method": {"name": "r²SCAN+rVV10", "program": "dft", "known_error": "Its classing of a given order agreed with a second analysis for all 137 antiferromagnets in our tests, so it is as sure as the calculated order and structure."}, "notes": ["These values belong to the calculated collinear order, which may well not be the real one, and another order would have others.", "The values leave out spin–orbit coupling.", "The remaining notes are on the crystal's structure and ground state.", "A partly filled 5f shell has several states in r²SCAN, and a calculation can end in one that is up to 0.1 eV per atom above the lowest, with another gap and another ranking of the magnetic orders.", "The moments on neptunium are the spins alone, without the orbital moment, which opposes the spin and is usually as large or larger. The real moments on neptunium, and their order, may be quite different, or they may vanish.", "r²SCAN puts the filled 5f levels of neptunium too high and the empty ones too low, so the real gap may be much wider than r²SCAN's.", "With spin–orbit coupling a gap in r²SCAN+rVV10 is usually too narrow, so it needn't be nearer the real one than the gap without.", "r²SCAN+rVV10 can choose the wrong magnetic order, or give one to a crystal that really has none."], "caution": "The crystal's structure or ground state is in some doubt; see the notes after the results.", "values": {"is_altermagnet": false, "largest_spin_moment_within_a_sphere_μB": 3.68}, "structure": {"cell": {"a": 7.099, "b": 4.092, "c": 8.027, "beta": 106.97}, "sites": [["Tl", "1a", 0, 0, 0], ["Tl", "1e", 0.5, 0.5, 0], ["Sc", "1f", 0, 0.5, 0.5], ["Np", "1g", 0.5, 0, 0.5], ["Se", "2m", 0.2172, 0, 0.6994], ["Se", "2n", 0.2475, 0.5, 0.293]], "relaxed_in": "r²SCAN+rVV10", "starting_structure": "a calculated one from the Alexandria database"}, "ground_state": {"method": "r²SCAN+rVV10", "program": "dft", "energy_above_hull_meV_per_atom": 20, "magnetic_order": "antiferromagnetic", "kind_of_order_is_decided_in_this_method": false}, "notes_on_the_results": {"notes": ["In the calculated order, spins are parallel out to 7.10 Å, and opposed in all of the Np–Np pairs at 8.03 Å and in none at 8.19 Å. The real crystal's pattern can be another.", "It isn't an altermagnet, since a translation takes one spin's atoms to the other's, which makes the two spins' bands the same at every k-point. None of the orders that were searched is one.", "The remaining notes are on the crystal's structure and ground state.", "The magnetic order is undecided, since the lowest states are too close to rank with confidence.", "The gap depends on the order: in r²SCAN+rVV10 and on the same k-points, another state, with a net moment of 4.0 μB per formula unit, has a gap that is 0.06 eV narrower."]}}